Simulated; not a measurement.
{"formula": "LaCoGe3", "space_group": "I4mm", "property": "relaxed structure and ground state", "method": {"name": "PBEsol", "program": "dft", "in_general": "The crystal is relaxed with density functional theory in a plane-wave PAW code, using PBEsol, a GGA functional, with spin. DFT starts from a learned potential's guess (PET-MAD or PET-OMat) where that lies near the starting structure, and from the starting structure too where the guess goes far. A few collinear magnetic orders are tried wherever a moment survives, and the relaxation keeps the starting symmetry unless such an order lowers it. All this is at 0 K, for perfectly ordered crystals, without zero-point energy, spin–orbit coupling, a Hubbard U or long-range dispersion forces."}, "values": {"volume_Å3_per_atom": 18.11, "density_g_per_cm3": 7.62, "formation_energy_eV_per_atom": -0.686, "band_gap_eV": 0.0, "magnetic_order": "none"}, "structure": {"cell": {"a": 4.302, "c": 9.786}, "sites": [["La", "2a", 0, 0, 0], ["Co", "2a", 0, 0, 0.3353], ["Ge", "2a", 0, 0, 0.568], ["Ge", "4b", 0, 0.5, 0.2425]], "relaxed_in": "PBEsol", "starting_structure": "a measured one from the Crystallography Open Database", "before_relaxation": {"space_group": "I4mm", "cell": {"a": 4.35, "c": 9.868}, "sites": [["La", "2a", 0, 0, 0], ["Co", "2a", 0, 0, 0.3361], ["Ge", "2a", 0, 0, 0.5659], ["Ge", "4b", 0, 0.5, 0.2353]]}}, "measured": ["Measured at an unlisted temperature: a = 4.350 Å and c = 9.868 Å (Pecharsky et al., Physical Review B 47, 11839, 1993; COD 1527923). The relaxed volume is 3.0% smaller. In the measured cell, the relaxed fractional coordinates put every atom within 0.04 Å of its measured place."], "notes_on_the_results": {"notes": ["Relaxed LaCoGe₃: space group I4mm, 5 atoms in the primitive cell, 18.11 Å³ per atom, 7.62 g/cm³", "Neighbours: La has 12 Ge (4 at 3.11, 4 at 3.20 and 4 at 3.31 Å) and 5 Co (1 at 3.28 and 4 at 3.44 Å). Co has 5 Ge (1 at 2.28 and 4 at 2.34 Å) and 5 La (1 at 3.28 and 4 at 3.44 Å). Ge1 has 1 Co at 2.28 Å, 4 Ge at 2.75 Å and 4 La at 3.11 Å. Ge2 has 2 Co at 2.34 Å (134° apart), 6 Ge (2 at 2.75 and 4 at 3.04 Å) and 4 La (2 at 3.20 and 2 at 3.31 Å).", "Formation energy: −0.686 eV per atom, from double hcp La (space group P6_3/mmc), ferromagnetic hcp Co (space group P6_3/mmc) and Ge (space group Fd-3m).", "Magnetism: no moments. No lower state came from starting with parallel or opposed spins.", "Band gap (PBEsol): none, so it is a metal. The density of states at the Fermi level, averaged over about 0.1 eV, is 0.38 per eV per atom."]}, "run_times": {"this_calculation": ["PBEsol single point, 12 runs: from 9 s (5 atoms, 400 k-points, light settings) to 55 s (10 atoms, 256 k-points, spin-polarised, light settings) on 4 vCPUs, summing to 4.2 min.", "PBEsol relaxation (5 atoms, 400 k-points, 6 steps): 15 s on 4 vCPUs (AMD EPYC).", "PBEsol single point with band energies (5 atoms, 512 k-points, bands at 210 k-points): 29 s on 4 vCPUs (AMD EPYC).", "Together these used 20 vCPU-minutes."]}}